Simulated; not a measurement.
{"formula": "Hf2IrCu", "space_group": "Fm-3m", "property": "Bader charges", "method": {"name": "r²SCAN, with Bader's analysis of the density", "program": "our DFT code", "known_error": "In our tests on over 100 crystals, our DFT code's and VASP's mean charges of an element differed by 0.01 e in the median, and by about 0.3 e at most, in perchlorates, where our DFT code's match a calculation with all the electrons."}, "notes": ["A Bader charge is not an oxidation state: in a salt it's usually smaller, and in an alloy it also counts how the atoms share the space.", "Our own script averages the atoms' charges, and gives any maximum of the density on a bond between two like atoms of a non-metal or metalloid to those atoms.", "Electrons between the atoms, as in an electride, count as an atom's unless the density has a maximum there.", "The values leave out spin–orbit coupling."], "values": {"mean_charges_e": {"Hf": 1.62, "Ir": -2.49, "Cu": -0.76}, "mean_basin_volumes_Å3": {"Hf": 13.4, "Ir": 26.0, "Cu": 15.7}}, "structure": {"cell": {"a": 6.497}, "sites": [["Hf", "8c", 0.25, 0.25, 0.25], ["Ir", "4a", 0, 0, 0], ["Cu", "4b", 0.5, 0.5, 0.5]], "relaxed_in": "r²SCAN", "starting_structure": "a calculated one from the Materials Project"}, "ground_state": {"method": "r²SCAN", "program": "our DFT code", "energy_above_hull_meV_per_atom": 61, "magnetic_order": "none"}, "notes_on_the_results": {"notes": ["The remaining notes are on the crystal's structure and ground state.", "The crystal lies 61 meV per atom above another structure of this formula, one built by analogy with a form of Hf₂IrGa, in space group P2_1/m."]}, "run_times": {"this_property": ["Our DFT code, r²SCAN single point with Bader charges (4 atoms, 15×15×15 k-mesh): 15 s on 4 vCPUs (AMD EPYC)."]}}